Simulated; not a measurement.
{"formula": "TiFeRh4Zn2", "space_group": "P4/mmm", "property": "plasma frequency and Fermi velocity", "method": {"name": "r²SCAN", "program": "The DFT code and BoltzTraP2 26.3.1", "known_error": "In our tests on 28 metals, its plasma frequencies missed the measured ones by 13% in the median and were mostly too high, most of all in the magnets Fe and FeSn, at 1.7 and 2.6 times the measured."}, "notes": ["BoltzTraP2 interpolated the bands from 189 irreducible k-points. The sums over the Fermi surface are at 300 K, without spin–orbit coupling. The plasma frequency is Drude's, unscreened. All electrons are taken to have one mean free path λ, which isn't calculated. Correlations that make electrons heavier are left out.", "These are the figures of the magnetic order that is given, and can change much with that order.", "The remaining notes are on the crystal's structure and ground state.", "r²SCAN can give a metal moments that are too large, or that the real one lacks, and can choose the wrong order."], "values": {"plasma_frequency_eV": 3.2, "rms_fermi_velocity_1e5_m_per_s": 5.59, "resistivity_times_mean_free_path_1e-16_ohm_m2": 28.1, "lowest_plasma_frequency_eV": 2.86, "highest_plasma_frequency_eV": 3.36, "resistivity_times_mean_free_path_along_best_axis_1e-16_ohm_m2": 25.7, "resistivity_times_mean_free_path_along_worst_axis_1e-16_ohm_m2": 34.5, "spin_polarisation_of_current_percent": 25}, "structure": {"cell": {"a": 4.243, "c": 6.012}, "sites": [["Ti", "1a", 0, 0, 0], ["Fe", "1d", 0.5, 0.5, 0.5], ["Rh", "4i", 0, 0.5, 0.253], ["Zn", "1b", 0, 0, 0.5], ["Zn", "1c", 0.5, 0.5, 0]], "relaxed_in": "r²SCAN", "starting_structure": "a calculated one from the Open Quantum Materials Database"}, "ground_state": {"method": "r²SCAN", "program": "dft", "energy_above_hull_meV_per_atom": 0, "magnetic_order": "ferromagnetic"}, "notes_on_the_results": {"notes": ["The plasma frequency is 3.36 eV in the ab plane and 2.86 along c, with a root mean square of 3.20.", "The resistivity times λ is 25.7 × 10⁻¹⁶ Ω m² in the ab plane and 34.5 along c, with a harmonic mean of 28.1.", "The mean plasma frequency is 2.53 eV for the majority spin and 1.96 eV for the minority spin, which add in squares. In these sums the two spins have 0.10 and 0.07 states per eV and atom, with root-mean-square velocities of 5.89 and 5.18 × 10⁵ m/s. With one relaxation time, the current's spin polarisation is 25%, in favour of the majority spin."]}, "run_times": {"this_property": ["r²SCAN single point with band energies, 2 runs (8 atoms, 810 k-points, spin-polarised): 10 s (bands at 75 k-points) and 16 s (bands at 189 k-points) on 16 vCPUs (AMD EPYC).", "BoltzTraP2, band interpolation and Boltzmann transport, 2 runs (8 atoms): 10 s (12 bands, 189 irreducible k-points) and 11 s (13 bands, 75 irreducible k-points) on 4 vCPUs (AMD EPYC).", "r²SCAN single point with band energies (8 atoms, 810 k-points, bands at 320 k-points, spin-polarised): 23 s on 16 vCPUs (AMD EPYC).", "Together these used 14 vCPU-minutes."]}}